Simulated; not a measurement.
{"formula": "InAl3P4", "space_group": "P-43m", "property": "piezoelectric response", "method": {"name": "r²SCAN, from the Berry phases and stresses of strained cells, the Born charges and the vibrations at Γ, at 0 K", "program": "dft", "known_error": "In our tests of r²SCAN on three crystals like wurtzite, d₃₃ was 2 to 20% from the measured one, and a soft crystal's coefficients, or those whose electrons' and atoms' parts largely cancel, can be much further off."}, "notes": ["The coefficients are the independent ones of one domain, in Voigt's notation, with x along a and y in the plane of a and b. e is for a held strain, and d for a free crystal.", "The remaining notes are on the crystal's structure and ground state.", "The gap in r²SCAN is typically 20 to 30% too narrow, by our tests."], "caution": "Some of these results are doubtful; see the notes after them.", "values": {"largest_longitudinal_e_C_per_m2": 0.02, "largest_longitudinal_d_pC_per_N": 0.1, "largest_shear_d_pC_per_N": 0.2, "size_of_hydrostatic_d_pC_per_N": 0.0, "largest_longitudinal_g_mV_m_per_N": 1.5, "largest_thickness_coupling_k2_percent": 0.0, "largest_shear_thickness_coupling_k2_percent": 0.0, "largest_clamped_film_e31f_C_per_m2": 0.01, "largest_harvesting_figure_GPa": 0.0, "e_C_per_m2": {"e14": 0.01}, "d_pC_per_N": {"d14": 0.2}, "elastic_constants_GPa": {"C11": 126, "C12": 63.9, "C44": 60.0}}, "structure": {"cell": {"a": 5.58}, "sites": [["In", "1a", 0, 0, 0], ["Al", "3c", 0, 0.5, 0.5], ["P", "4e", 0.261, 0.261, 0.261]], "relaxed_in": "r²SCAN", "starting_structure": "an ordered model of a disordered alloy, made by putting other elements into a structure from the Materials Project or the Crystallography Open Database and relaxing it with the learned potential PET-OMat"}, "ground_state": {"method": "r²SCAN", "program": "dft", "energy_above_hull_meV_per_atom": 12, "magnetic_order": "none"}, "notes_on_the_results": {"notes": ["The longitudinal e is largest in size along [111], at +0.02 C/m². Of that, −0.82 comes from the electrons with the atoms held, and +0.84 from the atoms' shifts, to which the vibration at 426 cm⁻¹ (53% Al and 47% P, by kinetic energy) gives +0.58.", "A plate's most nearly longitudinal thickness vibration has a coupling k² of under 0.1%, however the plate is cut. A shear thickness vibration's k² is under 0.1% in any cut.", "In a film that its substrate holds in the plane, the transverse coefficient e₃₁,f, which is the charge on its faces for a stretch in the plane, is up to 0.01 C/m² in size, with the film's normal along [001]. The harvesting figure e₃₁,f²/ε is under 0.1 GPa.", "In size, the largest longitudinal d is 0.1 pC/N, along [111]. The largest voltage coefficient g of a plate with electrodes on its faces, which is d over the free crystal's permittivity, both along its normal, is 1.5 mV m/N, along [111]. The largest shear coefficient of any cut is 0.2 pC/N in size, with the field along [001], and the shear in the plane normal to the field. The crystal isn't polar, so an equal pressure on all sides gives no polarisation.", "No total e here reaches 0.1 C/m², and two programs' values can differ by 0.02 C/m², so e and the figures that follow from it are rough."]}, "run_times": {"this_property": ["r²SCAN DFPT Γ-point phonons, permittivity and Born charges with their ground state (8 atoms, 5×5×5 k-mesh, 5×5×5 k-mesh for the density and further k-points of its own for the field's response): 13 s on 16 vCPUs (AMD EPYC).", "r²SCAN single point with Berry-phase polarisation, 3 runs (8 atoms, 5×5×5 k-mesh): 8 to 13 s each on 4 vCPUs (AMD EPYC), summing to 31 s.", "Together these used 5.5 vCPU-minutes."]}}